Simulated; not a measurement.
{"formula": "La2MgRhO6", "space_group": "P-1", "property": "magnetic ground state among collinear orders", "method": {"name": "r²SCAN", "program": "dft", "known_error": "On oxides and halides that come out as metals without a U in our tests, it told rightly whether a magnet has a net moment or is an antiferromagnet in 25 of 44, and gave moments to 32 of 38 that have no magnetic order. Its competing phases and elements may have used any of our builds. Put on one zero, their energies agreed within 0.13 meV per atom in nine of ten, but about one magnetic run in fifty ended in another state."}, "notes": ["The moments are spins alone, and a site's is that within a sphere whose radius is about 0.4 of its atom's shortest bond. That holds only a third to three quarters of a 4d or 5d ion's spin.", "A label such as O3 counts that element's sites, in the structure's order.", "Without a U, r²SCAN can turn an insulating oxide or halide with moments into a metal.", "r²SCAN can give a metal moments that are too large, or that the real one lacks, and can choose the wrong order."], "caution": "Some of these results are doubtful; see the notes after them.", "values": {"magnetic_order": "ferromagnetic", "kind_of_order_is_decided_in_this_method": true, "net_moment_μB_per_formula_unit": 1.0, "magnetisation_T": 0.095, "site_moments_μB": {"Rh": 0.51, "O3": 0.06, "O1": 0.08}, "spin_polarisation_at_fermi_level_percent": -100, "whole_band_gap_of_the_insulating_spin_eV": 2.58, "list_of_orders": [{"order": "parallel spins", "energy_meV_per_magnetic_atom": 0}, {"order": "spins opposed in 1/6 of the Rh–Rh pairs at 5.51 Å", "energy_meV_per_magnetic_atom": 11.2}, {"order": "spins opposed in 2/3 of the Rh–Rh pairs at 5.51 Å", "energy_meV_per_magnetic_atom": 20}, {"order": "spins opposed in 1/3 of the Rh–Rh pairs at 5.51 Å", "energy_meV_per_magnetic_atom": 22}, {"order": "spins opposed in all of the Rh–Rh pairs at 5.51 Å", "energy_meV_per_magnetic_atom": 43}]}, "structure": {"cell": {"a": 5.495, "b": 5.516, "c": 5.531, "alpha": 60.91, "beta": 61.45, "gamma": 61.6}, "sites": [["La", "2i", 0.2456, 0.2501, 0.2559], ["Mg", "1a", 0, 0, 0], ["Rh", "1h", 0.5, 0.5, 0.5], ["O", "2i", 0.1866, 0.3204, 0.7232], ["O", "2i", 0.2313, 0.8148, 0.6813], ["O", "2i", 0.3337, 0.7468, 0.1733]], "relaxed_in": "r²SCAN", "starting_structure": "a calculated one from the Alexandria database"}, "ground_state": {"method": "r²SCAN", "program": "dft", "energy_above_hull_meV_per_atom": 9}, "notes_on_the_results": {"notes": ["By their coarse meshes of k-points, the list's energies can be several meV off.", "The polarisation is averaged over about 0.1 eV, and is negative since it favours the minority spin.", "The crystal's relaxation began in space group R-3 with 10 atoms in the primitive cell, and didn't keep that symmetry.", "The crystal lies 9 meV per atom above another structure of this formula, a measured one (COD 1521886) in space group P2_1/c.", "This is the lowest state found from eight collinear starts. The list's distances and energies, per Rh, are from rougher runs with fewer k-points, on the structure to which parallel spins first relaxed. With the two compared states relaxed and with the full k-points, the best other state (spins opposed in 2/3 of the pairs at 5.51 Å) lies 7.9 meV per Rh higher. The list leaves out the state without moments, which lies at +83.", "Parallel spins gain 9.7 meV per Rh on leaving the crystal's symmetry, under which the electrons share a degenerate level's orbitals equally. That comes from filling some of those orbitals rather than others, together with the distortion, and mostly from the filling if the atoms hardly move.", "It is a half-metal, with its gap in the majority spin.", "The ground state leaves out spin–orbit coupling, which is strong on Rh, and can change or remove the moments, and with them the order and any gap."]}}